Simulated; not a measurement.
{"formula": "MgCo4Sn6", "space_group": "I-42m", "property": "plasma frequency and Fermi velocity", "method": {"name": "r²SCAN", "program": "The DFT code and BoltzTraP2 26.3.1", "known_error": "In our tests on 28 metals, its plasma frequencies missed the measured ones by 13% in the median and were mostly too high, most of all in the magnets Fe and FeSn, at 1.7 and 2.6 times the measured."}, "notes": ["BoltzTraP2 interpolated the bands from 244 irreducible k-points. The sums over the Fermi surface are at 300 K, without spin–orbit coupling. The plasma frequency is Drude's, unscreened. All electrons are taken to have one mean free path λ, which isn't calculated. Correlations that make electrons heavier are left out.", "The remaining notes are on the crystal's structure and ground state.", "r²SCAN puts the magnetic metals Cr, Fe and Co too low in energy beside many of their compounds, so one that has been made can seem unstable, most of all where that element is among its competing phases. r²SCAN puts grey tin, the reference for Sn, about 0.1 eV per atom too far below white tin, the metal (against the real difference in Mehl et al., arXiv:2010.07168). So a metal's formation energy can be about 0.1 eV too high for each Sn atom, as our fit to measured intermetallics also finds, with a wide scatter. That changes its energy above the hull only where elemental Sn is a competing phase."], "structure": {"cell": {"a": 6.578, "c": 9.345}, "sites": [["Mg", "2a", 0, 0, 0], ["Co", "8i", 0.175, 0.175, 0.4267], ["Sn", "4c", 0, 0.5, 0], ["Sn", "8i", 0.1673, 0.1673, 0.7119]], "relaxed_in": "r²SCAN", "starting_structure": "a calculated one from the Open Quantum Materials Database"}, "values": {"plasma_frequency_eV": 2.79, "rms_fermi_velocity_1e5_m_per_s": 3.57, "resistivity_times_mean_free_path_1e-16_ohm_m2": 25.0, "lowest_plasma_frequency_eV": 2.24, "highest_plasma_frequency_eV": 3.03, "resistivity_times_mean_free_path_along_best_axis_1e-16_ohm_m2": 21.8, "resistivity_times_mean_free_path_along_worst_axis_1e-16_ohm_m2": 35.3}, "ground_state": {"method": "r²SCAN", "program": "dft", "energy_above_hull_meV_per_atom": 52, "magnetic_order": "none"}, "notes_on_the_results": {"notes": ["The plasma frequency is 3.03 eV in the ab plane and 2.24 along c, with a root mean square of 2.79. On their own k-mesh, these sums have 0.43 states per eV and atom at the Fermi level.", "The resistivity times λ is 21.8 × 10⁻¹⁶ Ω m² in the ab plane and 35.3 along c, with a harmonic mean of 25.0."]}, "run_times": {"this_property": ["r²SCAN single point with band energies (11 atoms, 6×6×6 k-mesh, bands at 40 k-points): 25 s on 4 vCPUs (AMD EPYC).", "r²SCAN single point with band energies, 4 runs (11 atoms, 6×6×6 k-mesh): from 14 s (bands at 102 k-points) to 35 s (bands at 320 k-points) on 16 vCPUs (AMD EPYC), summing to 1.7 min.", "BoltzTraP2, band interpolation and Boltzmann transport, 3 runs (11 atoms, 5 bands): from 4 s (40 irreducible k-points) to 5 s (244 irreducible k-points) on 4 vCPUs (AMD EPYC), summing to 14 s.", "Together these used 30 vCPU-minutes."]}}